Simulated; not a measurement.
{"formula": "C2H4AlCl4Cu", "space_group": "Pna2_1", "property": "electric field gradients and quadrupole couplings", "method": {"name": "r²SCAN+rVV10", "program": "dft", "known_error": "In our tests on 74 crystals, 83 quadrupole couplings of various elements lay typically 10% from the measured ones, and within 25% four times in five, though small ones can be far off."}, "notes": ["The gradients are for atoms at rest. Vzz is the tensor's principal value of largest size. A coupling is the size of eQVzz/h, for the isotope's tabulated quadrupole moment Q (Stone, IAEA, INDC(NDS)-0833, 2021). A site's number counts its element's sites in the structure's order.", "Our tests had no ²H. Where water or a CH₃, NH₃ or NH₄ group turns, a measured coupling is an average, and can be far smaller.", "The remaining notes are on the crystal's structure and ground state.", "r²SCAN binds monovalent Cu in halides too weakly against divalent Cu and the metal, by 0.3 to 0.5 eV for each Cu atom in our tests against measurement. So it makes the real CuCl, CuBr and CuI unstable, and halides with less Cu too stable.", "r²SCAN+rVV10 puts Cu's and Ag's filled d levels too high, so such a compound's gap is typically 1 to 2 eV too narrow, and can close."], "caution": "Some of these results are doubtful; see the notes after them.", "values": {"sites": {"Cu": {"Vzz_1e21_V_per_m2": 5.42, "asymmetry": 0.29, "Vzz_axis": "at 72° to its shortest bond (to C)", "isotope": "63Cu", "quadrupole_coupling_size_MHz": 28.8, "highest_NQR_line_MHz": 14.6}, "Al": {"Vzz_1e21_V_per_m2": 1.29, "asymmetry": 0.89, "isotope": "27Al", "quadrupole_coupling_size_MHz": 4.58, "highest_NQR_line_MHz": 1.23}, "C1": {"Vzz_1e21_V_per_m2": 3.46, "asymmetry": 0.07}, "C2": {"Vzz_1e21_V_per_m2": 3.59, "asymmetry": 0.06}, "H1": {"Vzz_1e21_V_per_m2": 2.81, "asymmetry": 0.04, "isotope": "2H", "quadrupole_coupling_size_MHz": 0.194, "highest_NQR_line_MHz": 0.148}, "H2": {"Vzz_1e21_V_per_m2": 2.81, "asymmetry": 0.04, "isotope": "2H", "quadrupole_coupling_size_MHz": 0.194, "highest_NQR_line_MHz": 0.148}, "H3": {"Vzz_1e21_V_per_m2": 2.83, "asymmetry": 0.04, "isotope": "2H", "quadrupole_coupling_size_MHz": 0.196, "highest_NQR_line_MHz": 0.149}, "H4": {"Vzz_1e21_V_per_m2": 2.84, "asymmetry": 0.04, "isotope": "2H", "quadrupole_coupling_size_MHz": 0.196, "highest_NQR_line_MHz": 0.149}, "Cl1": {"Vzz_1e21_V_per_m2": 10.9, "asymmetry": 0.64, "isotope": "35Cl", "quadrupole_coupling_size_MHz": 21.6, "highest_NQR_line_MHz": 11.5}, "Cl2": {"Vzz_1e21_V_per_m2": 12.4, "asymmetry": 0.13, "isotope": "35Cl", "quadrupole_coupling_size_MHz": 24.6, "highest_NQR_line_MHz": 12.3}, "Cl3": {"Vzz_1e21_V_per_m2": 9.99, "asymmetry": 0.93, "isotope": "35Cl", "quadrupole_coupling_size_MHz": 19.7, "highest_NQR_line_MHz": 11.2}, "Cl4": {"Vzz_1e21_V_per_m2": 10.4, "asymmetry": 0.74, "isotope": "35Cl", "quadrupole_coupling_size_MHz": 20.6, "highest_NQR_line_MHz": 11.2}}}, "structure": {"cell": {"a": 7.172, "b": 15.785, "c": 6.921}, "sites": [["Cu", "4a", 0.0766, 0.0823, 0], ["Al", "4a", 0.187, 0.1295, 0.509], ["C", "4a", 0.0639, 0.8058, 0.5023], ["C", "4a", 0.1886, 0.8717, 0.5156], ["H", "4a", 0.0175, 0.7722, 0.6306], ["H", "4a", 0.0347, 0.7757, 0.3645], ["H", "4a", 0.2409, 0.3956, 0.8879], ["H", "4a", 0.2566, 0.3917, 0.1545], ["Cl", "4a", 0.0808, 0.9366, 0.0133], ["Cl", "4a", 0.1327, 0.2607, 0.5071], ["Cl", "4a", 0.1683, 0.5902, 0.2672], ["Cl", "4a", 0.1671, 0.5888, 0.7548]], "relaxed_in": "r²SCAN+rVV10", "starting_structure": "a measured one from the Crystallography Open Database"}, "ground_state": {"method": "r²SCAN+rVV10", "program": "dft", "energy_above_hull_meV_per_atom": 63, "magnetic_order": "none"}, "notes_on_the_results": {"notes": ["By Löwdin's projections, Cu's d orbitals hold 9.73 electrons, and dxy + dx²−y² − (dxz + dyz)/2 − dz² is +0.06, with z along the axis of Vzz. These counts move charge from anions to cations, so they compare only between sites with like neighbours, and to about 0.03 electron. A positive imbalance makes Vzz more positive, but uneven p orbitals, which aren't counted, often outweigh it.", "Where the asymmetry is near 1, Vzz's sign and axis say little.", "The remaining notes are on the crystal's structure and ground state.", "Its volume ends 6% smaller than in the measured structure from which it began. The calculation leaves out thermal and zero-point expansion."]}, "run_times": {"this_property": ["r²SCAN+rVV10 single point with electric field gradients (48 atoms, 60 k-points): 35 s on 16 vCPUs (AMD EPYC).", "r²SCAN+rVV10 single point (48 atoms, 60 k-points): 59 s on 16 vCPUs (AMD EPYC).", "Together these used 25 vCPU-minutes."]}}